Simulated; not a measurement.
{"material": "amorphous Sb₁₅Ge₁₃Te₄₈Se₂₄", "nominal_atomic_percent": {"Ge": 13.0, "Sb": 15.0, "Se": 24.0, "Te": 48.0}, "how_its_cells_were_made": "A learned potential (a NEP) cooled 6 melts of about 100 atoms (starting temperature 1200 K) at 0.7 K/ps, under 0.3 GPa, and another, PET-MAD, annealed them. VASP, in r²SCAN+rVV10 without spin, then relaxed each glass's atoms and volume at 0 K. The melts were cooled under a load, which was chosen to bring six trial glasses near their measured densities. So fast a quench leaves more disorder than a real glass has, and the composition may really crystallise or unmix.", "cells": 6, "density": {"method": "The volume that VASP's r²SCAN+rVV10 gave after the learned potential's quench.", "known_error": "It was about 4% under the measured density in 32 chalcogenide glasses and films.", "g_per_cm3": 5.31}, "thermal_conductivity": {"method": "Calculated by the harmonic theory of Allen and Feldman, in r²SCAN+rVV10 without spin, by our plane-wave PAW DFT code. That relaxed each cell's atoms again at its volume, to 0.003 eV/Å, and found its force constants by perturbation theory, at 300 eV and Γ. They were interpolated to 4×4×4 wavevectors, with the long-ranged forces of the Born charges. Those forces are left out in cell 5, where the filled and empty levels at that k-point, which may be a defect's, lie within 0.5 eV, and the levels there are smeared by 0.05 eV. A mode's diffusivity sums its couplings to the others by the heat flux, and we gave that sum's delta function a Gaussian's standard deviation of 0.29 to 0.3 meV, which is four spacings of the lower half of the modes. The modes have Bose–Einstein statistics, and the structure is frozen at every temperature. Anharmonicity, the long free paths of sound waves, any electrons' heat and a film's interfaces are left out.", "known_error": "It usually reads low, and it failed its check on changes. For about 35 chalcogenide glasses and films at room temperature, it gave a median of about 0.75 of the measured value, and 0.6 to 1.15 for eight in ten. Most bulk selenides read about 0.7, as did Ge₂Sb₂Te₅, the best-measured film, while one laboratory's films and two Te-rich glasses mostly read high. It followed the changes among bulk Ge–Ga–Se glasses, but among like tellurides it did worse than assuming none. Other temperatures are unchecked, and many such glasses soften or crystallise below 600 K.", "numerical_tests": "In tests on about ten chalcogenide cells, another k-point moved the value at 300 K by up to 4%, and the recommended 500 eV by about 1% at most. Leaving out the Born charges' forces lowered it by 2 to 6%. VASP's force constants, with our own sum, gave 7% more in one cell. Twice the atoms moved GeSe₂'s by −1 ± 3%.", "cautions": ["Some of these results are doubtful; see the notes after them."], "at_300_k_w_per_m_k": 0.133, "its_standard_error_over_the_cells": 0.004, "by_cell_at_300_k_w_per_m_k": {"1": 0.126, "2": 0.153, "3": 0.125, "4": 0.136, "5": 0.134, "6": 0.125}, "thermal_diffusivity_at_300_k_mm2_per_s": 0.112, "by_temperature_w_per_m_k": {"100 K": 0.125, "150 K": 0.13, "200 K": 0.132, "250 K": 0.133, "300 K": 0.133, "400 K": 0.134, "500 K": 0.134, "600 K": 0.134}, "notes_on_the_results": {"cautions": ["In cell 5, some interpolated modes away from Γ are imaginary, and are left out."]}}, "minimum_thermal_conductivity": {"method": "Cahill and Pohl's formula, for comparison, with the speeds of sound from Voigt's averages of VASP's r²SCAN+rVV10 elastic constants. For those a learned potential proposed how the ions follow a strain.", "known_error": "It reads high. For about 35 chalcogenides, the value at 300 K was a median 1.3 times the measured one, and 1.1 to 2.1 for eight in ten. Such cells' Young's moduli average about 14% under the measured ones, so the speeds are probably a little low.", "longitudinal_and_transverse_speeds_km_per_s": [2.18, 1.17], "at_300_k_w_per_m_k": 0.24, "at_high_temperature_w_per_m_k": 0.24}, "thermodynamics": {"method": "Our harmonic sums over the same r²SCAN+rVV10 modes of our DFT code, at constant volume.", "known_error": "They weren't checked against measurements. They leave out anharmonicity, expansion, the glass transition and the configurational entropy.", "heat_capacity_j_per_g_k": {"100 K": 0.182, "150 K": 0.205, "200 K": 0.215, "250 K": 0.221, "300 K": 0.224, "400 K": 0.227, "500 K": 0.228, "600 K": 0.229}, "vibrational_entropy_at_300_k_j_per_k_and_mole_of_atoms": 47.0, "zero_point_energy_mev_per_atom": 20.7}, "vibrations": {"method": "Our sums over the same harmonic r²SCAN+rVV10 modes and Allen–Feldman diffusivities of our DFT code, with the cells pooled. A participation ratio is 1 where all atoms share a mode's energy equally.", "known_error": "They weren't checked against measurements. In four cells of various glasses, VASP's wavenumbers agreed within about 5 cm⁻¹ (root mean square). So small a cell describes the lowest band poorly, and overstates a localised mode's participation ratio.", "columns": ["per cent of the modes", "their mean diffusivity in mm²/s", "per cent of the conductivity at 300 K", "their mean participation ratio at Γ", "per cent of the infrared intensity at Γ, by the Born charges of cells 1, 2, 3, 4 and 6"], "by_wavenumber_per_cm": {"0 to 20": [3.4, 0.437, 13.8, 0.39, 0.6], "20 to 40": [11.8, 0.259, 28.0, 0.46, 4.0], "40 to 60": [14.7, 0.177, 23.9, 0.46, 5.5], "60 to 80": [14.4, 0.129, 16.9, 0.44, 8.4], "80 to 100": [10.7, 0.083, 8.0, 0.33, 9.2], "100 to 120": [6.1, 0.048, 2.6, 0.2, 9.7], "120 to 140": [5.4, 0.032, 1.5, 0.13, 9.4], "140 to 160": [7.3, 0.035, 2.3, 0.16, 10.0], "160 to 180": [7.8, 0.026, 1.7, 0.14, 10.0], "180 to 200": [4.1, 0.013, 0.5, 0.08, 6.4], "200 to 220": [4.1, 0.01, 0.3, 0.06, 6.9], "220 to 240": [3.4, 0.008, 0.2, 0.05, 6.2], "240 to 260": [2.5, 0.007, 0.1, 0.05, 5.4], "260 to 280": [2.5, 0.005, 0.1, 0.04, 4.5], "280 to 300": [1.7, 0.003, 0.0, 0.05, 3.5], "300 to 320": [0.1, 0.003, 0.0, 0.05, 0.4]}}, "dielectric_response": {"method": "Perturbation theory in r²SCAN+rVV10 by our DFT code, on one shifted k-point, with the ions' part from the harmonic modes at Γ. One soft mode can dominate that part in a cell, so these are medians over cells 1, 2, 3, 4 and 6.", "known_error": "These weren't checked against measurements, and defect levels in a quenched cell's gap can inflate them. In 99 chalcogenide cells the electronic constant was a median 6% above that of a method in VASP, and the static one 9%. In cells 1, 2, 3, 4 and 6, the program warned that the k-points may be too few for this response.", "electronic_dielectric_constant": 13.2, "static_dielectric_constant": 28.0, "mean_born_charges_e": {"Ge": 2.41, "Sb": 3.07, "Se": -1.95, "Te": -0.69}}, "run_times": ["r²SCAN+rVV10 relaxation, perturbation theory with a field and Allen–Feldman sums in our DFT code, 5 runs (98 to 102 atoms): 2,951 to 3,839 s each on 16 vCPUs (AMD EPYC, Intel Xeon).", "r²SCAN+rVV10 relaxation, perturbation theory and Allen–Feldman sums in our DFT code (98 atoms): 1,111 s on 16 vCPUs (AMD EPYC)."]}